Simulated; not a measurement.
{"formula": "Ag2In2GeO6", "space_group": "C2/m", "property": "relaxed structure and formation energy", "method": {"name": "r²SCAN", "program": "dft", "known_error": "On oxides and halides in our tests, it missed measured formation enthalpies by 0.07 eV per atom and volumes by 1% on average. Its competing phases and elements may have used one too. Put on one zero, their energies agreed within 0.13 meV per atom in nine of ten, but about one magnetic run in fifty ended in another state."}, "notes": ["A learned potential took the relaxation's first steps, and DFT finished it. No distortion of lower symmetry was looked for, except any that an order of spins or orbitals brings, so the crystal may be unstable against one.", "The hull is built from a list of measured and predicted phases of these elements, in the same method. Most of those were relaxed by a learned potential and then loosely by DFT, which in a few left the potential's cell as it was.", "In our tests the cohesive energies of 22 transition metals missed by 0.4 eV per atom on average, and a compound carries its elements' errors in proportion.", "A label such as O1 counts that element's sites, in the structure's order.", "Our list of phases has no other structure of this formula, so none was compared.", "r²SCAN puts Cu's and Ag's filled d levels too high, so such a compound's gap is typically 0.8 to 1.5 eV too narrow, and can close."], "values": {"formation_energy_eV_per_atom": -1.329, "energy_above_hull_meV_per_atom": 70, "cohesive_energy_eV_per_atom": 4.19, "band_gap_eV": 0.99, "gap_is_direct": false, "least_direct_gap_eV": 1.09, "density_g_per_cm3": 6.37, "volume_Å3_per_atom": 14.55, "magnetic_order": "none", "dimensions_of_bonding": 3, "is_polar": false, "nearest_neighbours_Å": {"Ge–O": 1.87, "Ag–O": 2.1, "In–O": 2.15}, "neighbours": {"Ag": "2 O at 2.10 Å (178° apart) and 1 Ag at 2.96 Å", "In": "6 O (2 at 2.15, 2 at 2.19 and 2 at 2.20 Å) [InO₆ octahedron, angles 74 to 102°]", "Ge": "6 O (2 at 1.87 and 4 at 1.95 Å) [GeO₆ octahedron, angles 85 to 95°]", "O1": "1 Ge at 1.87 Å and 2 In at 2.15 Å", "O2": "1 Ge at 1.95 Å, 1 Ag at 2.10 Å and 2 In at 2.19 and 2.20 Å"}, "shortest_distances_of_other_pairs_Å": {"In–In": 3.09, "In–Ge": 3.12, "Ag–Ge": 3.47, "Ag–In": 3.57}, "lowest_mixture_of_other_formulas": [{"formula": "AgInO2", "space_group": "P6_3/mmc", "share_of_atoms": 0.727, "formation_energy_eV_per_atom": -1.243, "structure_is_from": "the Materials Project"}, {"formula": "GeO2", "space_group": "P4_2/mnm", "share_of_atoms": 0.273, "formation_energy_eV_per_atom": -1.818, "structure_is_from": "the Materials Project"}], "energy_above_that_mixture_meV_per_atom": 70}, "structure": {"cell": {"a": 5.431, "b": 9.468, "c": 6.268, "beta": 96.61}, "sites": [["Ag", "4g", 0, 0.1563, 0], ["In", "4h", 0, 0.3368, 0.5], ["Ge", "2c", 0, 0, 0.5], ["O", "4i", 0.3133, 0, 0.659], ["O", "8j", 0.123, 0.1524, 0.3308]], "relaxed_in": "r²SCAN", "before_relaxation": {"source": "a calculated one from the Alexandria database", "space_group": "C2/m", "cell": {"a": 5.516, "b": 9.628, "c": 6.432, "beta": 98.87}, "sites": [["Ag", "4g", 0, 0.1564, 0], ["In", "4h", 0, 0.3368, 0.5], ["Ge", "2c", 0, 0, 0.5], ["O", "4i", 0.3204, 0, 0.6562], ["O", "8j", 0.1151, 0.1533, 0.3314]]}}, "notes_on_the_results": {"notes": ["Through its 6 O, In shares edges with 3 In and 3 Ge. Through its 6 O, Ge shares edges with 6 In. That count leaves out Ag.", "The formation energy is relative to fcc Ag, tetragonal In, diamond Ge and O₂ molecules.", "No lower state came from starting with parallel or opposed spins.", "The band gap is indirect, from a point near k = (0.16, 0, −0.35) to Γ. The least direct gap lies at Γ. Here k is in the reciprocal axes of the conventional cell."]}, "run_times": {"relaxation_and_ground_state": ["The learned potential PET-MAD, first guess at the structure, which DFT may not use (11 atoms): 12 s on 4 vCPUs (AMD EPYC).", "r²SCAN single point, 4 runs (11 atoms): from 7 s (45 k-points, light settings) to 19 s (240 k-points) on 4 vCPUs (AMD EPYC), summing to 53 s.", "r²SCAN relaxation (11 atoms, 108 k-points, 8 steps): 11 s on 16 vCPUs (AMD EPYC).", "r²SCAN single point with band energies (11 atoms, 144 k-points, bands at 216 k-points): 13 s on 16 vCPUs (AMD EPYC).", "r²SCAN single point with band energies, 2 runs (11 atoms, 144 k-points): 12 s (bands at 16 k-points) and 13 s (bands at 15 k-points) on 4 vCPUs (AMD EPYC).", "Together these used 12 vCPU-minutes."]}}